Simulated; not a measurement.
{"property": "hyperfine couplings of a paramagnetic defect, as ESR and ENDOR would see them", "host": "β-Ga₂O₃", "formula": "Ga2O3", "defect": "Al on a site of Ga next to Be on a site of Ga", "symbol": "Al_Ga–Be_Ga", "charge": 0, "spin_S": "1/2", "lies_on": "site 1 of Ga's 2 kinds (4 O at a mean 1.84 Å in the crystal) and site 2 of Ga's 2 kinds (6 O at a mean 2.00 Å in the crystal)", "method": "Every coupling is calculated by DFT, and not measured, in the plane-wave PAW program VASP 6.6.1 (a patched build), with the tensors as in Szász, Hornos, Marsman and Gali (Phys. Rev. B 88, 075202). Each is under its method's name: the screened hybrid HSE06; DD-PBE0, an unscreened hybrid with a share of 1/ε∞ = 0.265 of exact exchange (with ε∞ from r²SCAN in our DFT code); the meta-GGA r²SCAN; or the GGA PBEsol. With less exact exchange a trapped carrier tends to spread further. The cell has 170 sites, on r²SCAN's lattice from our DFT code, with the Γ point alone, a cutoff of 405 eV and the PAW files Al_GW, Be_sv, Ga_d_GW and O. The starting structure and the spin came from an earlier search over sites, shapes and spins, in r²SCAN and HSE06 in our DFT code. HSE06 relaxed it at that spin, aiming at forces under 0.05 eV/Å. Each method was then made self-consistent at that one structure and spin, from HSE06's orbitals. The contact term includes VASP's perturbative term for the core's polarisation at O, which VASP finds with a GGA's potential in every method. It leaves out the frozen core's polarisation at Al and Ga. The calculation is scalar-relativistic, with no spin–orbit coupling, and so has no g shift and no orbital term. It has no vibrations either. Nuclear spins, moments and abundances are from EasySpin's table, after Stone (IAEA INDC(NDS)-0658 and 0650).", "lab_check": "For nuclei other than transition-metal guests' own, the method passed its check against 73 measured couplings of 45 centres: HSE06's median error in a coupling's size was 7%, with 65 within 30%. DD-PBE0's was 7%, r²SCAN's 10% and PBEsol's 19%. HSE06's median error in 16 measured quadrupole couplings' sizes was 8%, and 58 of 71 centres had the point group of their source's model. Signs weren't checked, and many of the measured values were read from abstracts or from others' tables. Another 8 measured centres have no finished calculation.", "known_error": "In tests in HSE06 on a few centres, the largest coupling of the atom with the most spin changed by up to 7% in a cell twice as large (5 centres, in SiC, AlN, Si₃N₄ and HfO₂), by up to 3% with a higher cutoff and finer grids (9 centres), and by under 1% when relaxed further (10). In the first two of those tests, weaker couplings changed by up to 11% and 6%. All of those were at the Γ point. For five more centres in smaller cells of InGaZnO₄, In₂O₃ and ZnO, three of them at a mean-value point, the higher cutoff and finer grids changed none by over 4%. In narrower gaps the spin reaches further, and the errors are larger: for Se⁺ in Si, in PBEsol, 512 sites on a mesh changed the nearest Si's coupling by about 20%, and a weaker one by over a factor of two. Each PAW file was tested on a few small radicals or free ions, against all-electron X2C in PySCF in the same functional, with the coupling's operator by our own code. Each isotope below has VASP's error in a for the worst test with s-like spin, and for the worst with pure p or d spin, whose a comes from polarisation alone, where there was such a test. Those errors are percentages of the all-electron HSE06 value, and a positive one lies on the side away from zero. With p or d spin, much of r²SCAN's and PBEsol's difference from HSE06 in a is this error in the core's treatment, so b and the atoms' spins compare the functionals more fairly. The field gradients weren't tested in that way. Quadrupole couplings of B, Zn, Ga, Ge and In may be somewhat off. Searching 61 defects again, with three times the random moves, found a lower state at 7 of their 183 stable charges (4%).", "definitions": "Couplings are for H = S·A·I, with the state's whole spin S, and include the sign of the isotope's magnetic moment. The isotropic part a is the contact term. The axial part b is half of the dipolar principal value of largest size, so an axial tensor has a + 2b along its axis and a − b across it. At g = 2, 28.0 MHz splits a line by 1 mT. Vzz is the electric field gradient's principal value of largest size, and η is |Vxx − Vyy|/|Vzz|. In the methods other than HSE06, b and Vzz are from the principal values whose axes lie nearest to HSE06's. An atom's spin is the net spin, in electrons, of all the space that is nearer to it than to any other atom, so a vacancy's is shared among its neighbours. The parts by angular momentum are those within its PAW sphere, which misses much of a diffuse orbital and can take in some of a neighbour's. Places are in Å from the defect's middle. They and the axes are in the Cartesian frame of the primitive cell below. A small v is a vacancy.", "notes": ["The quadrupole coupling of Al may be somewhat too small, through its PAW file.", "The quadrupole coupling of Be may be somewhat too large, through its PAW file.", "In r²SCAN the a of Be is a little rough. "], "structure_in_HSE06": {"in_words": "One Al lies on a 6-fold site of Ga, with 6 O at 1.88 to 2.00 Å. One Be lies 0.33 Å from a 4-fold site of Ga, with 4 O at 1.60 to 2.01 Å. Those two atoms are 3.18 Å apart.", "atoms_as_element_x_y_z_spin": ["Al 0.78 -0.75 -1.17 0.00", "Be -0.78 0.75 1.17 -0.01", "O -1.63 -0.60 1.20 0.02", "O -1.62 2.11 1.19 0.02", "O 0.55 0.71 0.19 0.00", "O -1.07 -0.77 -1.55 0.00", "O 1.11 0.70 -2.34 0.00", "O 1.12 -2.21 -2.34 0.00", "O 2.63 -0.75 -0.55 0.00", "O 0.63 -2.22 0.17 0.00", "O -0.32 0.75 3.12 0.92"]}, "spin_on_all_atoms_by_element": {"HSE06": {"Al": 0.0, "Be": -0.01, "Ga": -0.02, "O": 1.02}, "DD-PBE0": {"Al": 0.0, "Be": -0.01, "Ga": -0.02, "O": 1.02}, "r²SCAN": {"Al": 0.0, "Be": -0.01, "Ga": -0.02, "O": 1.03}, "PBEsol": {"Al": 0.0, "Be": -0.01, "Ga": -0.01, "O": 1.02}}, "isotopes": {"⁹Be": {"I": "3/2", "γ/2π_MHz/T": -5.983, "Q_barn": 0.0529, "natural_abundance_percent": 100.0, "tests_on_radicals": {"with s-like spin": {"all_electron_a_in_HSE06_MHz": -180, "VASP's_error_percent": {"HSE06": 0, "r²SCAN": -8, "PBEsol": 1}}, "VASP's_error_in_b_in_HSE06_percent": -4}}, "²⁷Al": {"I": "5/2", "γ/2π_MHz/T": 11.103, "Q_barn": 0.1466, "natural_abundance_percent": 100.0, "tests_on_radicals": {"with s-like spin": {"all_electron_a_in_HSE06_MHz": 640, "VASP's_error_percent": {"HSE06": -1, "r²SCAN": -5, "PBEsol": 0}}, "with pure p spin": {"all_electron_a_in_HSE06_MHz": -118, "VASP's_error_percent": {"HSE06": 4, "r²SCAN": 11, "PBEsol": -4}}, "VASP's_error_in_b_in_HSE06_percent": 0}}, "¹⁷O": {"I": "5/2", "γ/2π_MHz/T": -5.774, "Q_barn": -0.0256, "natural_abundance_percent": 0.038, "tests_on_radicals": {"with s-like spin": {"all_electron_a_in_HSE06_MHz": -275, "VASP's_error_percent": {"HSE06": 3, "r²SCAN": 15, "PBEsol": 6}}, "with pure p spin": {"all_electron_a_in_HSE06_MHz": -58.8, "VASP's_error_percent": {"HSE06": 5, "r²SCAN": 69, "PBEsol": 19}}, "VASP's_error_in_b_in_HSE06_percent": 2}}, "⁶⁹Ga": {"I": "3/2", "γ/2π_MHz/T": 10.248, "Q_barn": 0.171, "natural_abundance_percent": 60.108, "tests_on_radicals": {"with s-like spin": {"all_electron_a_in_HSE06_MHz": 1783, "VASP's_error_percent": {"HSE06": -1, "r²SCAN": -3, "PBEsol": 0}}, "with pure p spin": {"all_electron_a_in_HSE06_MHz": -310, "VASP's_error_percent": {"HSE06": 22, "r²SCAN": 31, "PBEsol": 5}}, "VASP's_error_in_b_in_HSE06_percent": -2}}}, "about_the_shells": "No symmetry was imposed on the runs. The approximate point group has those of the crystal's operations that keep the nearby atoms within 0.07 Å (0.2 Å in a flexible network, if its bonds match), and the main spins and their couplings within 15%, in HSE06 or on a mesh if one was run. Spins and tensors are averaged over it, since the supercell and its k-point often have less symmetry than the defect. Where they split like nuclei by more than that, the group found is too low. A shell is the nuclei of one element that lie about as far from the defect's middle and whose principal values match within about 5% of the largest, by symmetry or by chance. Its values are their mean, and its place, neighbours and axis are those of one of them. Only the defect's own atoms, those with the most spin and the most strongly coupled are given, and none that lies nearly as close to the defect's image in the next cell. The values are for one frozen structure, whose spin can be gathered on fewer atoms than ESR finds. A real centre that hops or tunnels between like distortions shows their average, and one on another of the host's sites may differ.", "approximate_point_group": "C1", "shells": [{"nucleus": "⁹Be", "count": 1, "role": "the defect's own", "place_Å": "-0.78 0.74 1.17", "from_the_nearest_atom_with_the_most_spin_Å": 2.01, "neighbours": "3 O at 1.60 to 1.65 Å", "spin_on_each_atom": {"HSE06": -0.006, "DD-PBE0": -0.006, "r²SCAN": -0.008, "PBEsol": -0.007}, "spin_in_its_sphere_in_HSE06": {"s": -0.001, "p": -0.004}, "isotropic_a_MHz": {"HSE06": 1.96, "DD-PBE0": 1.92, "r²SCAN": 2.33, "PBEsol": 2.07}, "axial_b_MHz": {"HSE06": -0.98, "DD-PBE0": -0.99, "r²SCAN": -0.85, "PBEsol": -0.61}, "principal_values_in_HSE06_MHz": [2.96, 2.93, 0.0], "axis_of_b_in_HSE06": "0.17 0.01 0.99", "quadrupole_coupling_eQVzz/h_MHz": {"HSE06": 1.39, "DD-PBE0": 1.39, "r²SCAN": 1.28, "PBEsol": 1.19}, "η_in_HSE06": 0.08}, {"nucleus": "²⁷Al", "count": 1, "role": "the defect's own", "place_Å": "0.78 -0.74 -1.17", "from_the_nearest_atom_with_the_most_spin_Å": 4.68, "neighbours": "6 O at 1.88 to 2.00 Å", "spin_on_each_atom": {"HSE06": 0.0, "DD-PBE0": 0.0, "r²SCAN": 0.0, "PBEsol": 0.0}, "isotropic_a_MHz": {"HSE06": -0.03, "DD-PBE0": -0.03, "r²SCAN": -0.08, "PBEsol": -0.4}, "axial_b_MHz": {"HSE06": 0.19, "DD-PBE0": 0.19, "r²SCAN": 0.18, "PBEsol": 0.15}, "principal_values_in_HSE06_MHz": [0.34, -0.25, -0.19], "axis_of_b_in_HSE06": "-0.21 0.31 0.93", "quadrupole_coupling_eQVzz/h_MHz": {"HSE06": 2.33, "DD-PBE0": 2.34, "r²SCAN": 2.17, "PBEsol": 2.23}, "η_in_HSE06": 0.18}, {"nucleus": "¹⁷O", "count": 1, "role": "the one with the most spin in HSE06", "place_Å": "-0.32 0.75 3.12", "neighbours": "1 Be at 2.01 Å and 2 Ga at 2.08 Å", "spin_on_each_atom": {"HSE06": 0.919, "DD-PBE0": 0.925, "r²SCAN": 0.847, "PBEsol": 0.672}, "spin_in_its_sphere_in_HSE06": {"s": 0.013, "p": 0.725}, "isotropic_a_MHz": {"HSE06": -51.3, "DD-PBE0": -52.6, "r²SCAN": -102, "PBEsol": -26.7}, "core's_part_of_a_in_HSE06_MHz": 115, "axial_b_MHz": {"HSE06": -134, "DD-PBE0": -134, "r²SCAN": -125, "PBEsol": -97.1}, "principal_values_in_HSE06_MHz": [-318, 82.8, 81.8], "axis_of_b_in_HSE06": "1.00 0.00 0.09", "quadrupole_coupling_eQVzz/h_MHz": {"HSE06": -14.2, "DD-PBE0": -14.4, "r²SCAN": -12.8, "PBEsol": -8.75}, "η_in_HSE06": 0.01}, {"nucleus": "⁶⁹Ga", "count": 1, "place_Å": "-0.60 -0.81 4.46", "from_the_nearest_atom_with_the_most_spin_Å": 2.08, "neighbours": "6 O at 1.92 to 2.08 Å", "spin_on_each_atom": {"HSE06": -0.007, "DD-PBE0": -0.007, "r²SCAN": -0.007, "PBEsol": -0.006}, "spin_in_its_sphere_in_HSE06": {"s": -0.003, "p": -0.006}, "isotropic_a_MHz": {"HSE06": -52.6, "DD-PBE0": -52.1, "r²SCAN": -53.7, "PBEsol": -56.5}, "axial_b_MHz": {"HSE06": -0.91, "DD-PBE0": -0.92, "r²SCAN": -1.18, "PBEsol": -0.91}, "principal_values_in_HSE06_MHz": [-54.4, -51.8, -51.5], "axis_of_b_in_HSE06": "0.21 0.73 -0.66", "quadrupole_coupling_eQVzz/h_MHz": {"HSE06": 19.3, "DD-PBE0": 19.5, "r²SCAN": 17.5, "PBEsol": 15.1}, "η_in_HSE06": 0.2}, {"nucleus": "⁶⁹Ga", "count": 1, "place_Å": "-0.60 2.32 4.46", "from_the_nearest_atom_with_the_most_spin_Å": 2.08, "neighbours": "6 O at 1.92 to 2.08 Å", "spin_on_each_atom": {"HSE06": -0.007, "DD-PBE0": -0.007, "r²SCAN": -0.007, "PBEsol": -0.006}, "spin_in_its_sphere_in_HSE06": {"s": -0.003, "p": -0.006}, "isotropic_a_MHz": {"HSE06": -51.8, "DD-PBE0": -51.3, "r²SCAN": -52.9, "PBEsol": -55.7}, "axial_b_MHz": {"HSE06": -0.91, "DD-PBE0": -0.92, "r²SCAN": -1.19, "PBEsol": -0.9}, "principal_values_in_HSE06_MHz": [-53.6, -51.0, -50.7], "axis_of_b_in_HSE06": "-0.21 0.72 0.66", "quadrupole_coupling_eQVzz/h_MHz": {"HSE06": 20.2, "DD-PBE0": 20.4, "r²SCAN": 18.4, "PBEsol": 15.9}, "η_in_HSE06": 0.2}, {"nucleus": "¹⁷O", "count": 1, "place_Å": "-1.63 -0.60 1.20", "from_the_nearest_atom_with_the_most_spin_Å": 2.7, "neighbours": "1 Be at 1.60 Å and 2 Ga at 1.83 to 1.94 Å", "spin_on_each_atom": {"HSE06": 0.021, "DD-PBE0": 0.019, "r²SCAN": 0.04, "PBEsol": 0.074}, "spin_in_its_sphere_in_HSE06": {"s": 0.001, "p": 0.019}, "isotropic_a_MHz": {"HSE06": -3.1, "DD-PBE0": -3.14, "r²SCAN": -5.43, "PBEsol": -3.93}, "core's_part_of_a_in_HSE06_MHz": 3.15, "axial_b_MHz": {"HSE06": -4.07, "DD-PBE0": -3.84, "r²SCAN": -6.91, "PBEsol": -11.7}, "principal_values_in_HSE06_MHz": [-11.2, 1.03, 0.9], "axis_of_b_in_HSE06": "0.16 0.43 0.89", "quadrupole_coupling_eQVzz/h_MHz": {"HSE06": 5.56, "DD-PBE0": 5.57, "r²SCAN": 5.1, "PBEsol": 4.49}, "η_in_HSE06": 0.42}, {"nucleus": "¹⁷O", "count": 1, "place_Å": "-1.62 2.11 1.19", "from_the_nearest_atom_with_the_most_spin_Å": 2.7, "neighbours": "1 Be at 1.60 Å and 2 Ga at 1.83 to 1.94 Å", "spin_on_each_atom": {"HSE06": 0.02, "DD-PBE0": 0.019, "r²SCAN": 0.039, "PBEsol": 0.072}, "spin_in_its_sphere_in_HSE06": {"s": 0.001, "p": 0.019}, "isotropic_a_MHz": {"HSE06": -2.96, "DD-PBE0": -2.98, "r²SCAN": -5.21, "PBEsol": -3.77}, "core's_part_of_a_in_HSE06_MHz": 3.09, "axial_b_MHz": {"HSE06": -3.99, "DD-PBE0": -3.76, "r²SCAN": -6.78, "PBEsol": -11.4}, "principal_values_in_HSE06_MHz": [-10.9, 1.1, 0.96], "axis_of_b_in_HSE06": "0.16 -0.43 0.89", "quadrupole_coupling_eQVzz/h_MHz": {"HSE06": 5.61, "DD-PBE0": 5.62, "r²SCAN": 5.15, "PBEsol": 4.58}, "η_in_HSE06": 0.41}, {"nucleus": "⁶⁹Ga", "count": 1, "place_Å": "-3.54 -0.73 0.87", "from_the_nearest_atom_with_the_most_spin_Å": 4.2, "neighbours": "6 O at 1.94 to 2.09 Å", "spin_on_each_atom": {"HSE06": 0.0, "DD-PBE0": 0.0, "r²SCAN": 0.0, "PBEsol": 0.0}, "isotropic_a_MHz": {"HSE06": -3.18, "DD-PBE0": -3.03, "r²SCAN": -5.85, "PBEsol": -8.42}, "axial_b_MHz": {"HSE06": 0.23, "DD-PBE0": 0.23, "r²SCAN": 0.21, "PBEsol": 0.23}, "principal_values_in_HSE06_MHz": [-3.5, -3.32, -2.73], "axis_of_b_in_HSE06": "0.80 0.34 0.49", "quadrupole_coupling_eQVzz/h_MHz": {"HSE06": 9.56, "DD-PBE0": 9.62, "r²SCAN": 9.14, "PBEsol": 9.01}, "η_in_HSE06": 0.35}], "agreement_between_methods": {"about": "Each is against HSE06. The overlap is 1 − Σ|s − s′|/Σ(|s| + |s′|) over all atoms, and is 1 where their spins are the same. The counts and the mean are over the shells above that have a principal value of 5 MHz or more in HSE06, and the mean is of the changes' sizes, in the principal value whose axis lies nearest to that of HSE06's largest. DD-PBE0 has nearly HSE06's share of exact exchange in this host, so their agreement is little test.", "DD-PBE0": {"overlap_of_the_atoms'_spins": 0.99, "shells_with_the_same_sign_of_a": "5 of 5", "same_strongest_shell": true, "mean_change_in_the_largest_principal_value_percent": 2}, "r²SCAN": {"overlap_of_the_atoms'_spins": 0.93, "shells_with_the_same_sign_of_a": "5 of 5", "same_strongest_shell": true, "mean_change_in_the_largest_principal_value_percent": 32}, "PBEsol": {"overlap_of_the_atoms'_spins": 0.76, "shells_with_the_same_sign_of_a": "5 of 5", "same_strongest_shell": true, "mean_change_in_the_largest_principal_value_percent": 66}}, "host_crystal": {"space_group": "C2/m", "primitive_cell_Å": ["0.0000 3.0398 0.0000", "-1.3888 0.0000 5.6410", "6.1283 -1.5199 0.0022"], "supercell_matrix": [[-2, -2, -1], [-4, 1, 0], [1, -1, -2]], "nearest_image_Å": 12.6}, "run_times": ["a rough start in PBEsol or PBEsol+U, an HSE06 relaxation, and the couplings in HSE06 and then in the three other methods, in VASP (170 atoms): 12,804 s on 32 vCPUs (AMD EPYC)."]}